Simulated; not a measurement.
{"formula": "FeNi3", "space_group": "Pm-3m", "property": "relaxed structure and ground state", "method": {"name": "PBE", "program": "dft", "in_general": "The crystal is relaxed with density functional theory in a plane-wave PAW code, using PBE, a GGA functional, with spin. DFT starts from a learned potential's guess (PET-MAD or PET-OMat) where that lies near the starting structure, and from the starting structure too where the guess goes far. A few collinear magnetic orders are tried wherever a moment survives, and the relaxation keeps the starting symmetry unless such an order lowers it. All this is at 0 K, for perfectly ordered crystals, without zero-point energy, spin–orbit coupling, a Hubbard U or long-range dispersion forces."}, "structure": {"cell": {"a": 3.544}, "sites": [["Fe", "1a", 0, 0, 0], ["Ni", "3c", 0, 0.5, 0.5]], "relaxed_in": "PBE", "starting_structure": "a measured one from the Crystallography Open Database", "before_relaxation": {"space_group": "Pm-3m", "cell": {"a": 3.545}, "sites": [["Fe", "1a", 0, 0, 0], ["Ni", "3c", 0, 0.5, 0.5]]}}, "values": {"volume_Å3_per_atom": 11.13, "density_g_per_cm3": 8.65, "formation_energy_eV_per_atom": -0.09, "band_gap_eV": 0.0, "magnetic_order": "ferromagnetic", "net_spin_moment_μB_per_formula_unit": 4.83, "largest_atomic_spin_moment_μB": 2.91}, "measured": ["Measured at an unlisted temperature: a = 3.545 Å (Ahmed and Bevan, Mineralogical Magazine, 1981; COD 9013941). The relaxed volume is 0.1% smaller."], "notes_on_the_results": {"notes": ["Relaxed FeNi₃: space group Pm-3m, 4 atoms in the primitive cell, 11.13 Å³ per atom, 8.65 g/cm³", "Neighbours: Fe has 12 Ni at 2.51 Å [cuboctahedron]. Ni has 4 Fe at 2.51 Å and 8 Ni at 2.51 Å [cuboctahedron]. The shortest Fe–Fe distance is 3.54 Å.", "Formation energy: −0.090 eV per atom, from ferromagnetic bcc Fe (space group Im-3m) and ferromagnetic fcc Ni (space group Fm-3m).", "Magnetism: ferromagnetic, with a net moment of 4.83 μB per formula unit (μ₀M = 1.265 T). The moments within atomic spheres, whose radii are about 0.4 of each atom's shortest bond and so grow with it, are Fe 2.91, Ni 0.69 μB.", "This is the lowest state found from seven collinear starts. On the structure relaxed from parallel spins, rougher runs with fewer k-points give the states these energies in meV per Fe or Ni atom, by the share of Fe–Fe pairs that are opposed: parallel, 0; 1/6 at 3.54 Å, +35; 1/3 at 3.54 Å, +62; 2/3 at 3.54 Å, +68; all at 3.54 Å, +98. With each relaxed and with the full k-points, the best other state of short period lies 61 meV per Fe or Ni atom higher. An order that turns over less often, as with two layers up and two down, or unevenly, as with one spin in four, lies closer to parallel spins, at +35 meV per Fe or Ni atom in the rougher runs, but isn't counted as the best other state. The list leaves out the state without moments, which lies at +277.", "Band gap (PBE): none, so it is a metal. The density of states at the Fermi level, averaged over about 0.1 eV, is 0.80 per eV per atom. Its spin polarisation is 60%, in favour of the minority spin."]}, "run_times": {"this_calculation": ["PBE single point, 11 runs: from 1 s (4 atoms, 686 k-points, light settings) to 49 s (16 atoms, 256 k-points, spin-polarised, light settings) on 4 vCPUs, summing to 2.0 min.", "PBE relaxation, 2 runs (4 atoms, spin-polarised): 28 s (4,394 k-points, 4 steps) and 36 s (864 k-points, 5 steps) on 4 vCPUs.", "PBE relaxation (8 atoms, 968 k-points, spin-polarised, 5 steps): 51 s on 16 vCPUs (Intel Xeon).", "PBE single point with band energies (4 atoms, 4,394 k-points, bands at 176 k-points, spin-polarised): 15 s on 4 vCPUs (AMD EPYC).", "Together these used 27 vCPU-minutes."]}}